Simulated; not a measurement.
{"formula": "Cu2CdSiTe2S2", "space_group": "C2", "property": "elastic stiffness", "method": {"name": "r²SCAN, from the stresses under strains of about 1% with the atoms relaxed, at 0 K", "program": "dft", "known_error": "In our tests of r²SCAN on semiconductors and insulators without moments, the bulk modulus was typically 6% from the measured one (167 crystals), and the shear modulus 4%, mostly too high (57)."}, "notes": ["The constants are the independent ones, in Voigt's notation, with x along a and y in the plane of a and b.", "The first three moduli are a polycrystal's, as Hill's means of Reuss's and Voigt's bounds, and they give the sound speeds and the Debye temperature. The hydrostatic bulk modulus is a single crystal's, in the limit of zero pressure. The minimum conductivity is Cahill's estimate of what vibrations alone would carry in the same solid fully disordered, at high temperature, and isn't the crystal's.", "An elastically stable crystal can still have unstable vibrations.", "The values leave out spin–orbit coupling.", "The remaining notes are on the crystal's structure and ground state.", "r²SCAN puts Cu's and Ag's filled d levels too high, so such a compound's gap is typically 0.6 to 1.1 eV too narrow, and can close."], "structure": {"cell": {"a": 12.281, "b": 5.805, "c": 5.792, "beta": 115.89}, "sites": [["Cu", "4c", 0.25, 0, 0.3014], ["Cd", "2a", 0, 0.4802, 0], ["Si", "2b", 0, 0.0436, 0.5], ["Te", "4c", 0.1387, 0.7884, 0.8628], ["S", "4c", 0.126, 0.2372, 0.4034]], "relaxed_in": "r²SCAN", "starting_structure": "a calculated one from the Open Quantum Materials Database"}, "values": {"bulk_modulus_GPa": 65.0, "shear_modulus_GPa": 26.7, "young_modulus_GPa": 70.4, "poisson_ratio": 0.32, "elastically_stable": true, "elastic_constants_GPa": {"C11": 98.3, "C12": 53.0, "C13": 41.5, "C22": 89.5, "C23": 55.4, "C33": 97.9, "C44": 36.5, "C55": 24.6, "C66": 37.8, "C15": -12.3, "C25": 1.8, "C35": 7.9, "C46": 1.2}, "density_g_per_cm3": 5.25, "hydrostatic_bulk_modulus_GPa": 65.0, "bulk_modulus_bounds_GPa": [65.0, 65.1], "shear_modulus_bounds_GPa": [24.5, 28.8], "universal_anisotropy_index": 0.88, "bulk_over_shear_modulus": 2.44, "young_moduli_along_x_y_z_GPa": [57.2, 46.9, 59.2], "linear_compressibilities_along_x_y_z_per_TPa": [5.59, 4.67, 5.14], "longitudinal_sound_speed_km_per_s": 4.38, "transverse_sound_speed_km_per_s": 2.26, "mean_sound_speed_km_per_s": 2.53, "debye_temperature_K": 264, "minimum_lattice_thermal_conductivity_W_per_m_K": 0.61}, "ground_state": {"method": "r²SCAN", "program": "dft", "energy_above_hull_meV_per_atom": 58, "magnetic_order": "none"}, "run_times": {"this_property": ["r²SCAN relaxation in a fixed cell for the elastic constants, 9 runs (8 atoms, 288 k-points): from 25 s (4 steps) to 55 s (6 steps) on 16 vCPUs (AMD EPYC), summing to 6.3 min."]}}